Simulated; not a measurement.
{"material": "Sm on 4H-SiC(000-1)", "family": "contacts to silicon carbide", "design": {"semiconductor": "4H-SiC", "face": "(000-1)", "contact": "Sm"}, "name": "Sm on 4H-SiC(000-1)", "semiconductor": "4H-SiC", "semiconductor_face": "(000-1)", "contact": "Sm", "contact_structure": "double hcp", "contact_space_group": "P6_3/mmc", "spin": "none, so any magnetic order is left out", "terminating_element": null, "segregated_element": null, "method": "Periodic cells of alternating semiconductor and contact, each with two interfaces and its own orientation of the contact, which takes the strain. The learned potential PET-MAD chose each cell's endings and arrangement. Our DFT code then relaxed all but the semiconductor's middle in r²SCAN (PAW, 480 eV). A barrier joins r²SCAN's Fermi level to the bulk's HSE06 band edges through the electrostatic potential in that middle, with spin–orbit coupling in the valence edge. It is the named face's, and the interface energy is the mean of that face's and the opposite one's. The interface energy is against the bulk semiconductor and the strained contact, whose strain energy is the learned potential's, at the chemical potentials given, which are in the middle of any range that is left free, and against the pure element for any added atoms. That with no reservoir has each cell at the potentials that favour it least, of those that the two crystals allow. A relaxation has settled once its forces are under 0.12 eV/Å and the next step promises under 0.03 eV, or once they are under 0.35 eV/Å and two steps have gained under 0.03 eV.", "check_against_measurements": {"summary": "This method failed its comparison with measurements on such contacts. Against 8 published barriers of cleanly laid or reacted contacts on bare 6H-SiC, it was 0.39 eV off (root mean square), and 0.18 eV too high on average. Seven more, on oxygen-covered 3C-SiC, were 0.71 eV too low. Over all 15, the difference between two contacts was 0.51 eV off, which is worse than the 0.41 eV of predicting none, and had the right sign in only 12 of 23 pairs that differ by 0.2 eV or more. Most compounds, and interface energies, are unchecked. The calculated gaps are 0.11 to 0.14 eV under the measured ones in Hara's thesis (Kyoto University). So these values are this method's, and aren't known to be a real contact's.", "properties": {}}, "known_limit": "Where our DFT code holds a lanthanide's 4f shell in the core, it uses pslibrary's PAW files with an added f projector. That projector was set by agreement with VASP, so a repeat in VASP isn't wholly independent.", "notes": ["with one cell, the barrier is that of the arrangement found, and another search could give a different one", "on this polar face the barrier is rough, as the potential's slope in the semiconductor's middle is followed in a straight line to the face", "the 4f electrons of Sm are held in the core, as for a trivalent atom", "every interface is clean and at 0 K; the search lets the outer 3 to 4 Å of each crystal mix, which for a reactive metal can take up most or all of the contact, as that may be only 11 Å thick", "the search is short and can miss the lowest arrangement, and the barriers have no image lowering or band bending", "the k-mesh is shifted to leave out the zone's centre, so states at a band's very edge aren't sampled; a negative barrier means that the Fermi level lies in the band, and its size is rough", "VASP supplied the band edges' small steps from the k-mesh to the true extrema, and the spin–orbit shift", "the learned potential was given Y in place of Sm", "the search could add or remove outer atoms, so the element that meets the contact needn't be the one that usually ends this face"], "electron_barrier_eV": 1.88, "hole_barrier_eV": 1.25, "hse06_band_gap_eV": 3.14, "interface_energy_J_per_m2": 0.97, "interface_energy_with_no_reservoir_J_per_m2": 0.97, "values_are": "means over the cells", "cells_without_a_result": 0, "barrier_standard_error_eV": 0.27, "barrier_standard_error_is": "from the 0.27 eV by which such a contact's cells usually scatter", "chemical_potentials_against_the_elements_eV": {"Si": -0.36, "C": -0.36, "Sm": 0.0}, "cells": [{"contact_face": "(0001)", "contact_strains_percent": [-2.8, -2.8], "area_angstrom2": 32.8, "formula": "C32Si32Sm21", "electron_barrier_eV": 1.88, "hole_barrier_eV": 1.25, "interface_energy_J_per_m2": 0.97, "rough_electron_barrier_at_the_opposite_face_eV": 1.26, "k_mesh": [6, 6, 1], "largest_force_eV_per_angstrom": 0.095, "relaxation_settled": true, "thickest_mixed_layer_angstrom": 0.0, "contact_atoms": 21, "contact_atoms_over_3.6_angstrom_from_the_semiconductors": 15, "structure_from_the_learned_potential": {"lattice_angstrom": [[6.152, 0.0, 0.0], [3.076, 5.327, 0.0], [-3.26, -0.843, 40.648]], "species": ["Sm", "Sm", "Sm", "Sm", "Sm", "Sm", "Si", "Si", "C", "C", "C", "C", "Si", "Si", "Si", "Si", "Si", "Si", "C", "C", "C", "C", "Si", "Si", "Si", "Si", "C", "C", "C", "C", "Si", "Si", "Si", "Si", "C", "C", "C", "C", "Si", "Si", "Si", "Si", "C", "C", "C", "C", "Si", "Si", "Si", "Si", "C", "C", "C", "C", "Si", "Si", "Si", "Si", "C", "C", "C", "C", "Si", "Si", "Si", "Si", "C", "C", "C", "C", "Sm", "Sm", "Sm", "Sm", "Sm", "Sm", "Sm", "Sm", "Sm", "Sm", "Sm", "Sm", "Sm", "Sm", "Sm"], "cartesian_positions_angstrom": [[2.756, 3.564, -13.433], [5.807, 1.754, -13.38], [2.769, -0.024, -13.412], [4.764, 3.616, -10.444], [1.831, 1.828, -10.625], [4.802, -0.228, -10.388], [6.239, 3.529, -7.912], [3.042, 3.533, -7.93], [3.01, 1.785, -7.229], [6.178, 1.781, -7.216], [4.631, 4.372, -7.298], [7.71, 4.51, -7.289], [1.508, 0.821, -7.903], [4.589, 1.012, -7.849], [3.054, 1.78, -5.34], [4.618, 4.418, -5.37], [6.16, 1.779, -5.334], [7.696, 4.466, -5.364], [4.607, 0.904, -4.724], [6.165, 3.56, -4.73], [1.534, 0.869, -4.722], [3.07, 3.559, -4.732], [4.614, 0.888, -2.832], [6.152, 3.552, -2.832], [1.538, 0.888, -2.832], [3.076, 3.552, -2.832], [0.0, 0.0, -2.209], [7.69, 2.664, -2.209], [6.152, 5.327, -2.209], [4.614, 2.664, -2.209], [0.0, 0.0, -0.315], [7.69, 2.664, -0.315], [6.152, 5.327, -0.315], [4.614, 2.664, -0.315], [4.614, 0.888, 0.315], [6.152, 3.552, 0.315], [1.538, 0.888, 0.315], [3.076, 3.552, 0.315], [4.614, 0.888, 2.203], [6.152, 3.552, 2.203], [1.538, 0.888, 2.203], [3.076, 3.552, 2.203], [3.076, 1.776, 2.826], [4.614, 4.44, 2.826], [6.152, 1.776, 2.826], [7.69, 4.44, 2.826], [3.077, 1.774, 4.724], [4.614, 4.439, 4.721], [6.151, 1.774, 4.724], [7.689, 4.44, 4.724], [4.614, 0.887, 5.362], [6.151, 3.551, 5.352], [1.538, 0.887, 5.353], [3.076, 3.551, 5.352], [3.081, 3.554, 7.24], [6.145, 3.553, 7.24], [1.538, 0.878, 7.242], [4.613, 0.886, 7.258], [1.538, 2.662, 7.848], [4.613, 2.67, 7.866], [3.083, 5.321, 7.867], [6.143, 5.32, 7.868], [1.538, 2.662, 9.735], [6.136, 0.009, 9.778], [4.612, 2.643, 9.777], [3.094, 0.005, 9.778], [4.614, 0.886, 10.329], [6.16, 3.54, 10.451], [1.54, 0.897, 10.451], [3.067, 3.546, 10.452], [4.616, 4.444, 12.205], [1.539, 2.671, 12.507], [4.614, 0.9, 12.655], [3.601, 2.745, 15.396], [6.629, 4.447, 15.396], [0.567, 0.892, 15.401], [4.622, 4.471, 18.346], [4.62, 0.92, 18.311], [1.546, 2.698, 18.335], [3.599, 2.696, 21.269], [6.679, 4.481, 21.268], [0.517, 0.929, 21.267], [4.624, 4.481, 24.239], [4.619, 0.921, 24.25], [1.552, 2.696, 24.244]]}, "structure_relaxed_in_r2scan": {"lattice_angstrom": [[6.152, 0.0, 0.0], [3.076, 5.327, 0.0], [-3.263, -0.794, 40.758]], "species": ["Sm", "Sm", "Sm", "Sm", "Sm", "Sm", "Si", "Si", "C", "C", "C", "C", "Si", "Si", "Si", "Si", "Si", "Si", "C", "C", "C", "C", "Si", "Si", "Si", "Si", "C", "C", "C", "C", "Si", "Si", "Si", "Si", "C", "C", "C", "C", "Si", "Si", "Si", "Si", "C", "C", "C", "C", "Si", "Si", "Si", "Si", "C", "C", "C", "C", "Si", "Si", "Si", "Si", "C", "C", "C", "C", "Si", "Si", "Si", "Si", "C", "C", "C", "C", "Sm", "Sm", "Sm", "Sm", "Sm", "Sm", "Sm", "Sm", "Sm", "Sm", "Sm", "Sm", "Sm", "Sm", "Sm"], "cartesian_positions_angstrom": [[2.815, 3.52, -13.526], [5.8, 1.678, -13.406], [2.827, -0.138, -13.532], [4.764, 3.743, -10.311], [2.034, 1.726, -10.709], [4.771, -0.369, -10.286], [6.251, 3.542, -7.885], [3.026, 3.521, -7.908], [2.992, 1.78, -7.208], [6.174, 1.778, -7.231], [4.625, 4.361, -7.295], [7.714, 4.531, -7.283], [1.508, 0.804, -7.937], [4.563, 1.039, -7.862], [3.046, 1.778, -5.333], [4.617, 4.411, -5.37], [6.159, 1.776, -5.344], [7.698, 4.471, -5.36], [4.607, 0.905, -4.721], [6.165, 3.557, -4.733], [1.529, 0.864, -4.722], [3.069, 3.557, -4.727], [4.614, 0.888, -2.832], [6.152, 3.552, -2.832], [1.538, 0.888, -2.832], [3.076, 3.552, -2.832], [0.0, 0.0, -2.209], [7.69, 2.664, -2.209], [6.152, 5.327, -2.209], [4.614, 2.664, -2.209], [0.0, 0.0, -0.315], [7.69, 2.664, -0.315], [6.152, 5.327, -0.315], [4.614, 2.664, -0.315], [4.614, 0.888, 0.315], [6.152, 3.552, 0.315], [1.538, 0.888, 0.315], [3.076, 3.552, 0.315], [4.614, 0.888, 2.203], [6.152, 3.552, 2.203], [1.538, 0.888, 2.203], [3.076, 3.552, 2.203], [3.076, 1.776, 2.826], [4.614, 4.44, 2.826], [6.152, 1.776, 2.826], [7.69, 4.44, 2.826], [3.076, 1.776, 4.722], [4.614, 4.44, 4.719], [6.151, 1.776, 4.722], [7.689, 4.44, 4.722], [4.614, 0.888, 5.354], [6.151, 3.552, 5.345], [1.538, 0.888, 5.345], [3.076, 3.552, 5.345], [3.081, 3.555, 7.233], [6.146, 3.555, 7.233], [1.538, 0.882, 7.233], [4.614, 0.888, 7.25], [1.538, 2.664, 7.84], [4.614, 2.673, 7.856], [3.083, 5.323, 7.857], [6.143, 5.324, 7.857], [1.538, 2.664, 9.718], [6.132, 0.011, 9.765], [4.614, 2.642, 9.764], [3.095, 0.012, 9.765], [4.614, 0.889, 10.322], [6.168, 3.544, 10.432], [1.536, 0.907, 10.433], [3.062, 3.542, 10.432], [4.618, 4.444, 12.197], [1.546, 2.671, 12.541], [4.622, 0.898, 12.689], [3.603, 2.765, 15.508], [6.592, 4.438, 15.501], [0.575, 0.868, 15.499], [4.615, 4.468, 18.511], [4.623, 0.908, 18.35], [1.545, 2.684, 18.437], [3.597, 2.656, 21.405], [6.695, 4.477, 21.394], [0.498, 0.932, 21.401], [4.656, 4.461, 24.321], [4.624, 0.905, 24.37], [1.561, 2.676, 24.344]]}}], "run_times": ["structure search with the learned potential PET-MAD (85 atoms): 506 s on 16 vCPUs (AMD EPYC).", "r²SCAN relaxation in our DFT code (85 atoms): 99 s on 16 vCPUs (AMD EPYC).", "r²SCAN single point in our DFT code (85 atoms): 241 s on 16 vCPUs (AMD EPYC)."]}